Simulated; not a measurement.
{"formula": "La2MgTiO6", "space_group": "C2/m", "property": "electric field gradients and quadrupole couplings", "method": {"name": "r²SCAN", "program": "dft", "known_error": "In our tests on 74 crystals, 83 quadrupole couplings of various elements lay typically 10% from the measured ones, and within 25% four times in five, though small ones can be far off."}, "notes": ["The gradients are for atoms at rest. Vzz is the tensor's principal value of largest size. A coupling is the size of eQVzz/h, for the isotope's tabulated quadrupole moment Q (Stone, IAEA, INDC(NDS)-0833, 2021). A site's number counts its element's sites in the structure's order.", "The remaining notes are on the crystal's structure and ground state.", "In a wide-gap oxide of Ti, V, Nb, Ta, Mo or W, the gap in r²SCAN is typically 0 to 15% below the measured edge of absorption, by our tests."], "caution": "Some of these results are doubtful; see the notes after them.", "structure": {"cell": {"a": 9.626, "b": 5.537, "c": 5.593, "beta": 125.38}, "sites": [["La", "4i", 0.2505, 0, 0.7419], ["Mg", "2a", 0, 0, 0], ["Ti", "2d", 0, 0.5, 0.5], ["O", "4i", 0.2575, 0, 0.1733], ["O", "8j", 0.0459, 0.2548, 0.303]], "relaxed_in": "r²SCAN", "starting_structure": "a calculated one from the Alexandria database"}, "values": {"sites": {"La": {"Vzz_1e21_V_per_m2": -11.9, "asymmetry": 0.67, "Vzz_axis": "along c (towards a neighbouring O)", "isotope": "139La", "quadrupole_coupling_size_MHz": 59.1, "highest_NQR_line_MHz": 12.1}, "Mg": {"Vzz_1e21_V_per_m2": -0.37, "asymmetry": 0.55, "isotope": "25Mg", "quadrupole_coupling_size_MHz": 1.8, "highest_NQR_line_MHz": 0.514}, "Ti": {"Vzz_1e21_V_per_m2": -0.88, "asymmetry": 0.1, "isotope": "49Ti", "quadrupole_coupling_size_MHz": 5.28, "highest_NQR_line_MHz": 1.13}, "O1": {"Vzz_1e21_V_per_m2": 1.2, "asymmetry": 0.97, "isotope": "17O", "quadrupole_coupling_size_MHz": 0.742, "highest_NQR_line_MHz": 0.197}, "O2": {"Vzz_1e21_V_per_m2": -0.8, "asymmetry": 0.84, "isotope": "17O", "quadrupole_coupling_size_MHz": 0.493, "highest_NQR_line_MHz": 0.134}}}, "ground_state": {"method": "r²SCAN", "program": "dft", "energy_above_hull_meV_per_atom": 5, "magnetic_order": "none"}, "notes_on_the_results": {"notes": ["Where the asymmetry is near 1, Vzz's sign and axis say little.", "The remaining notes are on the crystal's structure and ground state.", "The crystal lies 5 meV per atom above another structure of this formula, a measured one (COD 1521493) in space group P2_1/c."]}, "run_times": {"this_property": ["r²SCAN single point with electric field gradients (10 atoms, 300 k-points): 11 s on 4 vCPUs (AMD EPYC)."]}}